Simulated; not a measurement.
{"defect": "a dangling bond on Si, backed by one Ge, one O and one Si", "passivant": "Sb in place of the Si", "place": "0.7 Å into the Si₀.₅Ge₀.₅ from interface 2, strained Si₀.₅Ge₀.₅(001) under SiO₂", "stack": "SiO₂ on strained Si₀.₅Ge₀.₅(001)", "series": ["one dangling bond's passivants (at H111, a dangling bond on Si, backed by one Ge, one O and one Si) in a stack of SiO₂ on strained Si₀.₅Ge₀.₅(001), by the passivant", "Sb in place of the Si on the dangling bonds in a stack of SiO₂ on strained Si₀.₅Ge₀.₅(001)", "Sb in place of the X (X is the site's own atom), at the dangling bond that H111 leaves in a stack of SiO₂ on Si(001) (model 3), and in stacks of the same bonding, by the channel's share of Ge"], "model": "The clean cell has 208 atoms and is 10.9 × 10.9 Å in the plane. It repeats 18 Å of Si₀.₅Ge₀.₅ and 12 Å of amorphous SiO₂, with no vacuum. In the plane the Si₀.₅Ge₀.₅ has r²SCAN's lattice constant of Si (a = 5.444 Å). The alloy is ordered, but its atoms that bond to the film's anions are all Si, and so are those that bear H. Its band edges are those of a 16-atom cell, which in r²SCAN lay within 0.06 eV (about 10% of the gap) of the mean of six random 64-atom ones. The film is one small, fully bonded network of about 2.2 g/cm³, which stands in for the glass. The channel's atoms with one, two and three bonds to O number 2, 5 and 2 at interface 1, and 2, 5 and 0 at interface 2. The cell has the bonds of a model of SiO₂ on Si(001). That is one of 48 networks that were annealed by switching bonds under a model of springs, with six H atoms on chosen sorts of site. The learned potential PET-MAD relaxed the lowest, and r²SCAN chose among eight for a low energy, a clean gap, a small field in the channel and a usual density. The cell was aged until 47 anneals and pushes with PET-MAD proposed nothing that r²SCAN put 0.01 eV lower. r²SCAN then relaxed its atoms and its period. A real interface has many local structures, and this is only one. The disorder of so small a cell leaves a built-in field of about 0.5 V/nm in the film, in HSE06, which shifts its levels with depth.", "method": "Plane-wave PAW DFT in our DFT code, with waves that fade out about a cutoff of 510 eV and end at 561, the one k-point (¼, ¼, ¼) and 0.01 eV of Gaussian smearing. The meta-GGA r²SCAN and the screened hybrid HSE06 each relaxed all the atoms, at a fixed lattice. The learned potential PET-MAD, which knows no charge, relaxed 11 starts of the bare defect and 16 with the passivant, and proposed their forms. Rough neutral single points, and then the relaxed states' orbitals, suggested which charges could be stable with the Fermi level between about -1.6 and 2.5 eV on HSE06's scale below. No charge past ±4 was tried, nor past ±2 in a cell that differs from the clean one only by an O atom or an added H. r²SCAN relaxed the likeliest forms, and any that were built by rule, with the charge +1, 0 or −1 when bare and +2, 0, −1 or −2 with the passivant. HSE06 relaxed the lowest of them, and further starts. Each charge's lowest state was then solved again with a free spin and a search for lower electronic states. A charge counts only if it stays at the defect, and its periodic images are removed by this study's own solution of Komsa and Pasquarello's model for layered dielectrics. The single points are only of the charges that HSE06 holds. So small a cell can't show a shallow level. A layer's band edges are calculated apart, in the same functional on a k-mesh, and lined up by the potential at its inner atoms. They are the bulk material's, and lack a thin layer's confinement, though a monolayer's are those of the lone sheet. A crystal's have r²SCAN's shift from spin–orbit coupling, which nothing else has, and a glass's lie in the tails of its bands. No energy has vibrations or temperature.", "known_errors": "Against 10 measured activation energies of H₂'s reaction with dangling bonds and of the H's loss, with zero-point terms, HSE06 was 0.35 eV off on average (16% of their size). That missed our marks, but beat predicting no change between like cases. The others' mean misses were: HISS 0.36 eV (17%), r²SCAN 0.39 eV (18%). At the Si and Ge of a channel, its barriers counted from H₂ in the gas were on average 0.33 eV too low (21%), and its energies to free an H atom 0.48 eV too high (18%). Some of the measured barriers count from H₂ dissolved in the oxide, which could move that first error by 0.1 eV (6%) either way. Those are all in Si, SiGe, SiC or SiO₂, and no other material's, passivant's or step's energy was checked. r²SCAN's anharmonic X–H stretches were on average 2.6% from 12 measured ones, some of them on free surfaces. That failed our check, as it did no better between like cases than predicting no change. Against 10 measured levels of dangling bonds at Si and SiC under SiO₂, HSE06 was 0.58 eV off on average (28% of the gap). That failed our check, as it did no better between like cases than predicting no change. On Si its +1/0 levels were on average 0.31 eV too low (28%), and its 0/−1 levels 0.13 eV too high (12%). On SiC those of a C adatom over a second-layer C, which may not be the measured centre, were 2.01 eV too high (62%). Against 46 measured levels of main-group defects in bulk crystals, placed in the middle of such stacks' channels, HSE06 gave a value for 43, and was 0.13 eV off on average (7% of the gap). That missed our marks, but beat predicting no change between like cases. Against 24 measured levels of transition metals placed likewise, HSE06 was 0.18 eV off on average (13% of the gap). That passed our check. Against 9 measured levels in insulators, which are less surely assigned, HSE06 gave a value for 7, and was 0.54 eV off on average (8% of the insulator's calculated gap), mostly too low. That missed our marks, but beat predicting no change between like cases. Against 36 measured valence offsets at insulators, HSE06 was 0.73 eV off on average (36% of their size), mostly too low. That missed our marks, but beat predicting no change between like cases. HSE06's isotropic hyperfine couplings were a median of 22% from 9 measured ones. That missed our marks, but beat predicting no change between like cases. This stack's HSE06 barrier for electrons from Si₀.₅Ge₀.₅ into amorphous SiO₂, as a mean over its interfaces, is 0.70 eV (23%) under one laboratory's measurement. A 4×4 k-mesh moved r²SCAN's formation energies of seven defects by up to 0.03 eV (about 1%) in a stack on Si that is 12 Å wide, and a Si vacancy's by 0.18 eV (about 5%) in one of 11 Å. The search for forms had one round unless the method says two, and it can miss a lower one, above all in a glass. After one round, a harder search put some charge over 0.1 eV lower in r²SCAN in 18 of 70 random defects, by 0.55 eV on average (19% of those formation energies) and up to 1.3. After two, a third round did so in 8 of 50 others, by 0.47 eV on average (23% of those formation energies) and up to 1.0. A state with fewer than two unpaired electrons had our DFT code's light search for lower electronic states, and its standard one lowered none of 180 such states. In 139 defects, VASP's r²SCAN levels on the same structures differed by 0.02 eV on average (0.8% of the first layer's HSE06 gap). In 73 cases drawn at random, a wider search from another seed found a passivated form over 0.1 eV lower in r²SCAN for 21, by up to 3.44 eV (74% of its binding energy). In 69 cases, VASP's r²SCAN binding energy on the same structures differed by 0.03 eV on average (0.5%).", "notes": ["At a level outside the gap of Si₀.₅Ge₀.₅, one of the two charges would in time give its carrier to those bands. It stays at the defect here, since this thin cell's gap is wider or its own atoms hold it."], "conventions": "Edges, levels and orbitals count from each functional's own valence edge of Si₀.₅Ge₀.₅, where that layer comes nearest to the bare defect. A built-in field makes that edge vary with depth, which moves any energy that changes the charge. A binding energy is what it takes to remove the passivant, and a reaction energy is negative where passivation gives energy off. A solid element has its r²SCAN structure, a dense k-mesh, and no spin unless it's Cr, Mn, Fe, Co or Ni. An energy at an edge or at mid-gap has the Fermi level there in Si₀.₅Ge₀.₅, and each defect in its lowest held charge. Atoms keep their numbers in the clean stack, added ones follow those, and z runs across the layers. Each near atom is at its periodic image nearest the defect, so a bond may cross the cell's edge. An IAO charge is an atom's charge in our DFT code's intrinsic atomic orbitals.", "band_edges_eV": {"HSE06": {"Si₀.₅Ge₀.₅": {"valence": 0.0, "conduction": 0.74}, "amorphous SiO₂": {"valence": -4.68, "conduction": 2.8}}, "HISS": {"Si₀.₅Ge₀.₅": {"valence": 0.0, "conduction": 0.98}, "amorphous SiO₂": {"valence": -5.21, "conduction": 3.33}}, "TASK": {"Si₀.₅Ge₀.₅": {"valence": 0.0, "conduction": 0.72}, "amorphous SiO₂": {"valence": -4.43, "conduction": 4.07}}, "r²SCAN": {"Si₀.₅Ge₀.₅": {"valence": 0.0, "conduction": 0.42}, "amorphous SiO₂": {"valence": -4.05, "conduction": 2.32}}, "G₀W₀ from HSE06, in the bulk crystal, on HSE06's scale, with no like correction to the defect's levels": {"known_error": "G₀W₀'s edges aren't shown to be better than the hybrids'. It has no vertex terms or vibrations, its gap of Si is 1.41 eV, or 26% over the 1.12 measured at room temperature, and a start from r²SCAN made seven crystals' gaps 6 to 15% narrower.", "Si₀.₅Ge₀.₅": {"valence": -0.55, "conduction": 0.43}}}, "reaction_energy_at_mid-gap_eV": {"exchanging atoms with rhombohedral Sb and Si": {"HSE06": 0.31, "HISS": 0.37, "r²SCAN": 0.29}}, "effect on the gap of Si₀.₅Ge₀.₅": {"bare, it has a deep level in the gap; with the passivant, it is neutral across the gap": ["HSE06", "HISS"], "bare, it is neutral across the gap; with the passivant, it is neutral across the gap": ["TASK", "r²SCAN"]}, "lowest_held_charges_as_the_Fermi_level_rises_through_that_gap": {"bare": {"HSE06": ["+1", "0"], "HISS": ["+1", "0"], "TASK": ["0"], "r²SCAN": ["0"]}, "passivated": {"HSE06": ["0"], "HISS": ["0"], "TASK": ["0"], "r²SCAN": ["0"]}}, "charge_transition_levels_eV": {"bare": {"+1/0": {"HSE06": 0.11, "HISS": 0.21, "TASK": -0.09, "r²SCAN": -0.12}, "0/−1": {"HSE06": 0.86, "HISS": 1.21, "TASK": 0.89, "r²SCAN": 0.64}}, "passivated": {"0/−1, which are never the lowest together in HSE06": {"HSE06": 1.78, "HISS": 2.15, "TASK": 1.64, "r²SCAN": 1.49}, "0/−2": {"HSE06": 1.55, "HISS": 1.9, "TASK": 1.41, "r²SCAN": 1.22}, "−1/−2, which are never the lowest together in HSE06": {"r²SCAN": 0.95}}}, "agreement_of_the_functionals": {"all_give_the_reaction_with_the_elements_one_sign": true}, "bare_at_mid-gap_in_HSE06": [{"charge": "0", "net_spin_moment_mu_B": 1, "atoms": [{"atom": "Si1", "bonds_angstrom": {"O154": 1.634, "Si10": 2.318, "Ge9": 2.366}, "bond_angles_degrees": [108.7, 110.7, 115.5], "iao_charge": 0.57, "iao_charge_in_the_clean_stack": 0.71}], "largest_move_of_a_host_atom_angstrom": {"within 5 Å": 0.4, "beyond": 0.08}, "hirshfeld_spins": {"Si1": 0.53}, "hyperfine_couplings_MHz": [{"atom": "Si1", "isotope": "Si-29", "isotropic": -521.4, "principal_values": [-650.7, -459.2, -454.2]}, {"atom": "O187", "isotope": "O-17", "isotropic": -45.3, "principal_values": [-54.1, -40.9, -40.8]}, {"atom": "O154", "isotope": "O-17", "isotropic": -23.2, "principal_values": [-43.7, -13.4, -12.5]}, {"atom": "Si10", "isotope": "Si-29", "isotropic": -32.4, "principal_values": [-43.0, -28.7, -25.5]}], "localised_orbitals": [{"eV": -0.3, "spin": "up", "filling": 1.0, "share_on_the_near_atoms": 0.79, "largest_shares": {"Si1": 0.39, "Ge9": 0.07, "Si10": 0.07, "O154": 0.06}}], "included_correction_for_periodic_images_eV": 0.0}], "passivated_in_HSE06": [{"charge": "0", "net_spin_moment_mu_B": 0, "atoms": [{"atom": "Sb209", "bonds_angstrom": {"O154": 1.981, "Si10": 2.589, "Ge9": 2.63}, "bond_angles_degrees": [93.5, 93.8, 97.2], "iao_charge": 0.62}], "new_bonds_angstrom": {"Ge9–Sb209": 2.63, "Si10–Sb209": 2.59, "O154–Sb209": 1.98}, "largest_move_of_a_host_atom_angstrom": {"within 5 Å": 0.25, "beyond": 0.06}, "included_correction_for_periodic_images_eV": 0.0, "near_atoms_angstrom": {"Sb209": [0.0, 0.0, 0.0], "O154": [-1.33, -1.41, -0.43], "Si10": [1.27, -1.47, 1.71], "Ge9": [-1.41, 1.23, 1.85], "O187": [2.24, 1.63, -0.75], "Si129": [-2.06, -1.79, -1.8], "O178": [1.05, 1.06, -3.06], "Si133": [2.46, 1.27, -2.33], "O156": [-2.09, 2.91, -0.7], "O189": [-2.68, -0.45, -2.51], "Si6": [-2.99, 2.36, 0.54], "Si4": [2.4, -3.01, 0.33], "O161": [3.01, -2.24, -0.98], "Si2": [2.84, 2.75, 0.3], "O199": [-1.09, -2.58, -2.83], "Ge18": [2.67, -0.05, 3.03], "Si17": [0.01, 2.68, 3.08]}}, {"charge": "−1", "net_spin_moment_mu_B": 1, "atoms": [{"atom": "Sb209", "bonds_angstrom": {"Si10": 2.535, "Ge9": 2.574}, "bond_angles_degrees": [96.9], "iao_charge": 0.19}], "new_bonds_angstrom": {"Si8–O154": 1.86, "Ge9–Sb209": 2.57, "Si10–Sb209": 2.54}, "largest_move_of_a_host_atom_angstrom": {"within 5 Å": 0.82, "beyond": 0.18}, "hirshfeld_spins": {"Sb209": 0.52}, "hyperfine_couplings_MHz": [{"atom": "Sb209", "isotope": "Sb-121", "isotropic": -2.1, "principal_values": [-400.4, -390.8, 784.9]}, {"atom": "O154", "isotope": "O-17", "isotropic": -121.2, "principal_values": [-139.6, -112.1, -111.9]}, {"atom": "O187", "isotope": "O-17", "isotropic": -51.8, "principal_values": [-60.8, -47.5, -47.3]}, {"atom": "Si10", "isotope": "Si-29", "isotropic": 18.3, "principal_values": [16.7, 17.2, 20.9]}], "localised_orbitals": [{"eV": 0.57, "spin": "up", "filling": 1.0, "share_on_the_near_atoms": 0.76, "largest_shares": {"Sb209": 0.43, "O154": 0.09}}], "included_correction_for_periodic_images_eV": 0.05}, {"charge": "−2", "net_spin_moment_mu_B": 0, "atoms": [{"atom": "Sb209", "bonds_angstrom": {"Si10": 2.525, "Ge9": 2.546}, "bond_angles_degrees": [97.8], "iao_charge": -0.1}], "new_bonds_angstrom": {"Si8–O154": 1.8, "Ge9–Sb209": 2.55, "Si10–Sb209": 2.53}, "largest_move_of_a_host_atom_angstrom": {"within 5 Å": 0.83, "beyond": 0.49}, "localised_orbitals": [{"eV": 0.9, "spin": "both", "filling": 1.0, "share_on_the_near_atoms": 0.72, "largest_shares": {"Sb209": 0.4, "Si2": 0.06}}], "included_correction_for_periodic_images_eV": 0.17}], "charges_tried_and_not_held_with_the_passivant": {"r²SCAN": {"+2": "a hole lay in the stack's own filled states, wholly or in part"}}, "run_times": ["r²SCAN relaxation in our DFT code, 12 runs (207 to 208 atoms): 57 to 422 s each on 16 vCPUs (AMD EPYC, Intel Xeon).", "search of the defect's forms with the learned potential PET-MAD, 2 runs (207 atoms): 198 to 239 s each on 16 vCPUs (AMD EPYC).", "r²SCAN single point with a search for lower states in our DFT code, 4 runs (207 to 208 atoms): 113 to 187 s each on 16 vCPUs (AMD EPYC, Intel Xeon).", "r²SCAN rough single points on the proposed forms in our DFT code, 4 runs (207 atoms): 30 to 117 s each on 16 vCPUs (AMD EPYC 9755, Intel Xeon, Intel Xeon 6975P-C).", "HSE06 relaxation in our DFT code (208 atoms): 292 s on 16 vCPUs (AMD EPYC).", "HSE06 single point with a search for lower states in our DFT code, 4 runs (207 to 208 atoms): 31 to 36 s each on one H200.", "HSE06 relaxation in our DFT code, 3 runs (207 atoms): 15 to 24 s each on one H200.", "HISS single point with a search for lower states in our DFT code, 3 runs (207 atoms): 49 to 57 s each on one H200.", "HISS single point with a search for lower states in our DFT code, 4 runs (207 to 208 atoms): 49 to 64 s each on one H100.", "TASK single point with a search for lower states in our DFT code, 4 runs (207 to 208 atoms): 99 to 264 s each on 16 vCPUs (AMD EPYC, Intel Xeon).", "r²SCAN relaxation in our DFT code, 10 runs (207 to 208 atoms): 12 to 25 s each on one H100.", "r²SCAN single point with a search for lower states in our DFT code, 3 runs (207 atoms): 12 to 26 s each on one H100.", "HSE06 relaxation in our DFT code, 3 runs (207 atoms): 19 to 27 s each on one H100.", "HSE06 single point with a search for lower states in our DFT code, 3 runs (207 atoms): 36 to 48 s each on one H100.", "TASK single point with a search for lower states in our DFT code, 3 runs (207 atoms): 14 to 17 s each on one H100."]}